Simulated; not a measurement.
{"formula": "Ba8PtAu2Zn", "space_group": "P2/m", "property": "orbital make-up of the electronic states", "method": {"name": "r²SCAN, with Löwdin's projections of the states", "program": "our DFT code", "known_error": "In our tests on 61 crystals, our DFT code and VASP agreed within 0.05 eV on a centre and 1 point on a share nine times in ten, but another choice of orbitals often changes a share by 10 to 60% of itself, and typically moves a centre by 0.1 eV, or by 0.3 for an early metal's d and 0.7 for a metal's p."}, "notes": ["Our DFT code projects the states on free atoms' orbitals, made orthogonal by Löwdin's method, and our own script averages over energy, so counts and shares are approximate.", "The values leave out spin–orbit coupling."], "caution": "The crystal's structure or ground state is in some doubt; see the notes after the results.", "values": {"filled_shells": null, "shares_at_the_fermi_level_percent": null}, "structure": {"cell": {"a": 7.697, "b": 9.738, "c": 7.828, "beta": 90.6}, "sites": [["Ba", "2m", 0.2791, 0, 0.6969], ["Ba", "2n", 0.2909, 0.5, 0.6835], ["Ba", "4o", 0.2089, 0.2327, 0.1861], ["Pt", "1a", 0, 0, 0], ["Au", "2l", 0.5, 0.2467, 0.5], ["Zn", "1b", 0, 0.5, 0]], "relaxed_in": "r²SCAN", "starting_structure": "a calculated one from the Alexandria database"}, "ground_state": {"method": "r²SCAN", "program": "our DFT code", "energy_above_hull_meV_per_atom": 31, "magnetic_order": "ferromagnetic", "kind_of_order_is_decided_in_this_method": false}, "notes_on_the_results": {"notes": ["A run for this analysis departs from the ground state's: a moment differs by 0.28 μB. So one of the two isn't converged, or they are in different states. For that reason its figures, which follow, don't count as the crystal's values. Filled states per atom, of the shells that this analysis covers, with their centre, and in brackets their mean energies around the 10% and the 90% mark: Ba 5p, 6.0 electrons at −14.57 eV (−14.78 to −14.40); Pt 5d, 9.5 electrons at −3.08 eV (−3.16 to −2.97); Au 5d, 9.9 electrons at −4.86 eV (−4.93 to −4.79); Zn 3d, 10.0 electrons at −7.46 eV (−7.51 to −7.44). Energies are from the Fermi level, and states are counted down to −12 eV, or −17 for Ba 5p and Zn 3d. A shell may have gaps between its marks, and a little weight in a distant band can pull either one far out.", "A run for this analysis departs from the ground state's: a moment differs by 0.28 μB. So one of the two isn't converged, or they are in different states. For that reason its figures, which follow, don't count as the crystal's values. States at the Fermi level, per eV and per atom of each element: Ba 5d 0.802, Pt 5d 0.058, Au 5d 0.019 and Zn 3d 0.003. So the states there are 68% Ba 5d, 1% Pt 5d and 31% in other orbitals. The d shell of Ba is wide enough to take in part of its neighbours' states, so its share can be too high. All the states, of both spins, per eV and atom: 0.792 at the Fermi level. Below it they average 0.704 over 0.3 eV and 0.667 over 1.5 eV, and above it 0.940 and 1.485. Within 1.5 eV of the Fermi level, and averaged over about 0.1 eV, that density is highest (2.33) at +0.70 eV, and stays above half of that from +0.38 to +1.08 eV. Unaveraged, it is under 0.002, as in a gap or a very light band, from about −2.88 to −1.43 eV.", "The remaining notes are on the crystal's structure and ground state.", "The magnetic order is undecided, since no order with opposed spins was tried. DFT often gives a metal weak moments that the real one lacks, so this one's may not be real."]}, "run_times": {"this_property": ["Our DFT code, r²SCAN single point with density of states, 8 runs (12 atoms, 567-point k-mesh for the density of states, spin-polarised): from 4.2 min (100 k-points) to 8.7 min (294 k-points) on 16 vCPUs (AMD EPYC), summing to 50 min.", "Of these, the runs added for the analysis of the shells (methods run: r²SCAN) used 6.9 vCPU-hours.", "Of these, the runs added for the analysis of the Fermi level (methods run: r²SCAN) used 6.5 vCPU-hours.", "A calculation may also rest on runs that weren't added for it."]}}